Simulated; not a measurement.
{"formula": "CsBi3Se5", "space_group": "Pnma", "property": "the band gap in LAK, TASK, mTASK or HLE17, semilocal stand-ins for a hybrid", "method": {"name": "a meta-GGA made for gaps, starting from the crystal as relaxed in r²SCAN+rVV10", "program": "VASP 6.6.1", "settings": {"functional": "mTASK"}, "run_in": "mTASK", "in_general": "Each meta-GGA is self-consistent on the ground state's structure and magnetic order, without spin–orbit coupling. Against measured gaps, our mean signed errors for s–p semiconductors and for insulators over 4.5 eV were: TASK +0.1 and −0.5 eV, mTASK +0.4 and +0.5, LAK −0.2 and −2.4, HLE17 −0.3 and −1.7, and r²SCAN −0.6 and −2.5. All were low for oxides with empty d shells, and TASK averaged −0.7 in oxides and fluorides. VASP gives the levels, and our own scripts find the band edges. Any check in GPAW calls Libxc through a wrapper of our own for LAK and HLE17, and makes some of its PAW files afresh.", "caveats": ["With Tl, Pb or Bi, mTASK's gaps lay 1.0 eV over the measured ones on average in our six tests, partly for want of spin–orbit coupling."]}, "notes": ["With Tl, Pb or Bi, mTASK's gaps lay 1.0 eV over the measured ones on average in our six tests, partly for want of spin–orbit coupling."], "structure": {"cell": {"a": 22.584, "b": 4.148, "c": 12.421}, "sites": [["Cs", "4c", 0.2124, 0.25, 0.0108], ["Bi", "4c", 0.0252, 0.25, 0.1369], ["Bi", "4c", 0.1237, 0.25, 0.6968], ["Bi", "4c", 0.4254, 0.25, 0.9078], ["Se", "4c", 0.0623, 0.25, 0.9151], ["Se", "4c", 0.1558, 0.25, 0.4733], ["Se", "4c", 0.3004, 0.25, 0.2541], ["Se", "4c", 0.387, 0.25, 0.695], ["Se", "4c", 0.4805, 0.25, 0.1392]], "relaxed_in": "r²SCAN+rVV10", "starting_structure": "a measured one from the Crystallography Open Database"}, "values": {"band_gap_in_mTASK_in_eV": 1.9, "excess_of_the_least_direct_gap_over_the_band_gap_in_mTASK_in_eV": 0.11}, "notes_on_the_results": {"notes": ["Band gap in mTASK, by VASP, on the structure that r²SCAN+rVV10 gave: 1.90 eV, indirect, from a point near k = (0, 0.09, 0.03) to the zone-boundary point k = (0, 0, 0.5). At their nearest, the two edges' k-points lie 0.28 Å⁻¹ apart. The least direct gap is 2.01 eV, at the zone-boundary point k = (0.5, 0, 0.5). Here k is in the reciprocal axes of the conventional cell.", "Band gap in r²SCAN+rVV10 itself, by our DFT code in the ground state: 1.25 eV, indirect, from a point near k = (0, 0.17, 0.24) to the zone-boundary point k = (0, 0, 0.5)."]}, "run_times": {"this_calculation": ["VASP, mTASK ground state and band-edge search (36 atoms, 10 k-points): 1.8 h on 16 vCPUs (AMD EPYC)."]}}